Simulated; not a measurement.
{"formula": "CuGaSeS", "space_group": "Cc", "property": "relaxed structure and formation energy", "method": {"name": "r²SCAN", "program": "dft", "known_error": "On compounds other than oxides and halides in our tests, it missed measured formation enthalpies by 0.06 eV per atom and volumes by 1.6% on average. Its competing phases and elements may have used any of our builds. Put on one zero, their energies agreed within 0.13 meV per atom in nine of ten, but about one magnetic run in fifty ended in another state."}, "notes": ["A learned potential took the relaxation's first steps, and DFT finished it. No distortion of lower symmetry was looked for, except any that an order of spins or orbitals brings, so the crystal may be unstable against one.", "The hull is built from a list of measured and predicted phases of these elements, in the same method. Most of those were relaxed by a learned potential and then loosely by DFT, which in a few left the potential's cell as it was.", "In our tests the cohesive energies of 22 transition metals missed by 0.4 eV per atom on average, and a compound carries its elements' errors in proportion.", "The formation energy is relative to fcc Cu, α-Ga, trigonal Se and orthorhombic S₈.", "r²SCAN puts Cu's and Ag's filled d levels too high, so such a compound's gap is typically 0.6 to 1.1 eV too narrow, and can close."], "structure": {"cell": {"a": 7.725, "b": 7.727, "c": 6.614, "beta": 125.33}, "sites": [["Cu", "4a", 0, 0.1403, 0], ["Ga", "4a", 0.0201, 0.3806, 0.5007], ["Se", "4a", 0.1366, 0.1216, 0.7502], ["S", "4a", 0.139, 0.3764, 0.2509]], "relaxed_in": "r²SCAN", "before_relaxation": {"source": "a calculated one from the Open Quantum Materials Database", "space_group": "Cc", "cell": {"a": 7.795, "b": 7.795, "c": 6.675, "beta": 125.42}, "sites": [["Cu", "4a", 0, 0.1371, 0], ["Ga", "4a", 0.0202, 0.3826, 0.5], ["Se", "4a", 0.1351, 0.1223, 0.7502], ["S", "4a", 0.1391, 0.3738, 0.2499]]}}, "values": {"formation_energy_eV_per_atom": -0.639, "energy_above_hull_meV_per_atom": 5, "cohesive_energy_eV_per_atom": 3.69, "band_gap_eV": 0.9, "gap_is_direct": true, "least_direct_gap_eV": 0.9, "density_g_per_cm3": 5.04, "volume_Å3_per_atom": 20.13, "magnetic_order": "none", "dimensions_of_bonding": 3, "is_polar": true, "nearest_neighbours_Å": {"Cu–S": 2.27, "Ga–S": 2.31, "Ga–Se": 2.41}, "neighbours": {"Cu": "2 S at 2.27 and 2.28 Å and 2 Se at 2.43 Å [CuS₂Se₂ tetrahedron, angles 103 to 116°]", "Ga": "2 S at 2.31 Å and 2 Se at 2.41 and 2.42 Å [GaS₂Se₂ tetrahedron]", "Se": "2 Ga at 2.41 and 2.42 Å and 2 Cu at 2.43 Å", "S": "2 Cu at 2.27 and 2.28 Å and 2 Ga at 2.31 Å"}, "shortest_distances_of_other_pairs_Å": {"Cu–Ga": 3.71, "Cu–Cu": 3.74, "Ga–Ga": 3.79}, "lowest_mixture_of_other_formulas": [{"formula": "CuGaS2", "space_group": "I-42d", "share_of_atoms": 0.5, "formation_energy_eV_per_atom": -0.712, "structure_is_from": "the Materials Project"}, {"formula": "CuGaSe2", "space_group": "I-42d", "share_of_atoms": 0.5, "formation_energy_eV_per_atom": -0.575, "structure_is_from": "the Materials Project"}], "energy_above_that_mixture_meV_per_atom": 5}, "measured": ["Measured on CuGaSSe (I-42d): band gap 2.08 eV (experimental value quoted from Samanta).", "Measured on CuGaSSe (I-42d): optical gap 1.92 eV (temperature not clearly stated, probably 77 K, absorption)."], "notes_on_the_results": {"notes": ["Through its 2 Se and 2 S, Cu shares corners with 4 Cu (Cu–S/Se–Cu 109 to 110°) and 8 Ga. Through its 2 Se and 2 S, Ga shares corners with 8 Cu and 4 Ga (Ga–S/Se–Ga 107 to 110°).", "Another structure of this formula, one from the Materials Project in space group I2_12_12_1, lies 3 meV per atom above the crystal, which counts as a tie, and has nearly the same volume.", "No moments survive from a start with parallel spins.", "The band gap is direct, at Γ."]}, "run_times": {"relaxation_and_ground_state": ["The learned potential PET-MAD, first guess at the structure, which DFT may not use (8 atoms): 11 s on 4 vCPUs (AMD EPYC).", "r²SCAN single point, 3 runs (8 atoms): from 14 s (60 k-points, spin-polarised) to 21 s (256 k-points) on 4 vCPUs (AMD EPYC), summing to 52 s.", "r²SCAN relaxation (8 atoms, 128 k-points, 6 steps): 11 s on 16 vCPUs (AMD EPYC).", "r²SCAN single point with band energies (8 atoms, 128 k-points, bands at 227 k-points): 15 s on 16 vCPUs (AMD EPYC).", "r²SCAN single point with band energies (8 atoms, 128 k-points, bands at 5 k-points): 14 s on 4 vCPUs (AMD EPYC).", "Together these used 12 vCPU-minutes."]}}